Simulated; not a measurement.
{"formula": "YMn2Al5", "space_group": "I4/mmm", "property": "orbital make-up of the electronic states", "method": {"name": "r²SCAN, with Löwdin's projections of the states", "program": "our DFT code", "known_error": "In our tests on 61 crystals, our DFT code and VASP agreed within 0.05 eV on a centre and 1 point on a share nine times in ten, but another choice of orbitals often changes a share by 10 to 60% of itself, and typically moves a centre by 0.1 eV, or by 0.3 for an early metal's d and 0.7 for a metal's p."}, "notes": ["Our DFT code projects the states on free atoms' orbitals, made orthogonal by Löwdin's method, and our own script averages over energy, so counts and shares are approximate.", "A shell's centre is the mean energy of the middle 80% of its filled states, over all its element's atoms, and its marks are the means around their 10% and 90% points. Its count includes its share of the bonds, so a formally empty shell has one too.", "Energies are from the Fermi level, and states are counted down to −12 eV, or −17 for Y 4d and Al 3p. A shell may have gaps between its marks, so its centre is a mean and needn't be a level. Weight in a distant band can pull a mark far out, and the centre too.", "Densities of states are of both spins, and are converged to about 5%, except beside narrow peaks and in dips. Those at the Fermi level are averaged over about 0.1 eV, so beside a steep edge they take in its tail.", "The rest of the states lies in shells that aren't named, such as most elements' outer s, or in no orbital, as between the atoms. Most metals' empty p shells aren't projected on, so their neighbours' counts and shares take in part of that weight.", "The d shell of Y is wide enough to take in part of the neighbours' states, so its weight in the filled states and at the Fermi level can be too high.", "The remaining notes are on the crystal's structure and ground state.", "r²SCAN can give a metal moments that are too large, or that the real one lacks, and can choose the wrong order."], "values": {"filled_shells": {"Y 4d": {"electrons_per_atom": 2.7, "centre_eV": -2.23, "lower_mark_eV": -5.7, "upper_mark_eV": -0.5}, "Mn 3d": {"electrons_per_atom": 5.8, "centre_eV": -2.56, "lower_mark_eV": -4.3, "upper_mark_eV": -0.7}, "Al 3p": {"electrons_per_atom": 2.2, "centre_eV": -3.25, "lower_mark_eV": -7.1, "upper_mark_eV": -0.8}}, "states_at_the_fermi_level_per_eV_per_atom": 0.31, "mean_states_per_eV_per_atom_in_ranges_from_the_fermi_level": {"−1.5 to 0 eV": 0.54, "−0.3 to 0 eV": 0.34, "0 to 0.3 eV": 0.38, "0 to 1.5 eV": 0.43}, "shares_at_the_fermi_level_percent": {"Mn 3d": 42, "Al 3p": 31, "Y 4d": 15, "the rest": 12}, "states_at_the_fermi_level_per_eV_per_atom_of_its_element": {"Y 4d": 0.38, "Mn 3d": 0.53, "Al 3p": 0.16}}, "structure": {"cell": {"a": 4.086, "c": 15.908}, "sites": [["Y", "2a", 0, 0, 0], ["Mn", "4e", 0, 0, 0.242], ["Al", "2b", 0, 0, 0.5], ["Al", "8g", 0, 0.5, 0.1417]], "relaxed_in": "r²SCAN", "starting_structure": "a calculated one from the Alexandria database"}, "ground_state": {"method": "r²SCAN", "program": "our DFT code", "energy_above_hull_meV_per_atom": 59, "magnetic_order": "antiferromagnetic"}, "notes_on_the_results": {"notes": ["Within 1.5 eV of the Fermi level the density of states, per eV and atom and averaged over about 0.1 eV, is highest (0.74) at the upper end of that range. Within 1.5 eV of the Fermi level it is lowest (0.31) at the Fermi level."]}, "run_times": {"this_property": ["Our DFT code, r²SCAN single point with density of states (16 atoms, 243 k-points, 1,280-point k-mesh for the density of states, spin-polarised): 29 s on 16 vCPUs (AMD EPYC)."]}}